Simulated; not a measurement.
{"formula": "Cs3RbMg2Br8", "space_group": "P-3m1", "property": "spin–orbit splittings at the band edges", "method": {"name": "r²SCAN with spin–orbit coupling", "program": "dft", "known_error": "In our tests on 11 semiconductors with no atom heavier than tellurium, r²SCAN's split-off energies were typically 5% under the measured ones (in Carrier and Wei, arXiv:cond-mat/0403409), while its gaps are usually too narrow, and its spin splittings have had only one test against measurement (Sakano et al., arXiv:1205.3005)."}, "notes": ["The bands, and so the gap, were made self-consistent with spin–orbit coupling, with no atom moved.", "The crystal has an inversion, which with time reversal keeps every level twofold, so no band's spins are split.", "The remaining notes are on the crystal's structure and ground state.", "The gap of a halide in r²SCAN+rVV10 is typically 25 to 35% too narrow, by our tests."], "structure": {"cell": {"a": 7.968, "c": 10.24}, "sites": [["Cs", "1a", 0, 0, 0], ["Cs", "2d", "1/3", "2/3", 0.3864], ["Rb", "1b", 0, 0, 0.5], ["Mg", "2d", "1/3", "2/3", 0.8149], ["Br", "2d", "1/3", "2/3", 0.0521], ["Br", "6i", 0.1713, 0.8287, 0.7083]], "relaxed_in": "r²SCAN+rVV10", "starting_structure": "a calculated one from the Alexandria database"}, "values": {"r²SCAN_gap_without_the_coupling_eV": 4.87, "r²SCAN_gap_with_the_coupling_eV": 4.72, "valence_top_at": "Γ", "conduction_bottom_at": "Γ", "valence_spin_splitting_meV": 0, "valence_spin_splitting_coefficient_α_eV_Å": 0, "conduction_spin_splitting_meV": 0, "conduction_spin_splitting_coefficient_α_eV_Å": 0}, "ground_state": {"method": "r²SCAN+rVV10", "program": "dft", "energy_above_hull_meV_per_atom": 80, "magnetic_order": "none"}, "notes_on_the_results": {"notes": ["Without the coupling, neither edge is a threefold level that lies clear of the other bands, so no split-off energy is given."]}, "run_times": {"this_property": ["r²SCAN single point, 2 runs (14 atoms): 11 s (18 k-points) and 19 s (100 k-points) on 4 vCPUs (Intel Xeon).", "r²SCAN single point with band energies (14 atoms, 18 k-points, bands at 29 k-points): 7 s on 16 vCPUs (Intel Xeon).", "r²SCAN single point with band energies (14 atoms, 18 k-points, bands at 3 k-points): 12 s on 4 vCPUs (Intel Xeon).", "r²SCAN+SOC single point with band energies (14 atoms, 18 k-points, with a search for the band edges over many further k-points): 20 s on 16 vCPUs (Intel Xeon).", "Together these used 10 vCPU-minutes."]}}